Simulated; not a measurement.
{"formula": "SrAgSn3", "space_group": "Cmcm", "property": "electric field gradients and quadrupole couplings", "method": {"name": "r²SCAN", "program": "dft", "known_error": "In our tests on 74 crystals, 83 quadrupole couplings of various elements lay typically 10% from the measured ones, and within 25% four times in five, though small ones can be far off."}, "notes": ["The gradients are for atoms at rest. Vzz is the tensor's principal value of largest size. A coupling is the size of eQVzz/h, for the isotope's tabulated quadrupole moment Q (Stone, IAEA, INDC(NDS)-0833, 2021). A site's number counts its element's sites in the structure's order.", "Spin–orbit coupling is left out, which can move the gradients at and beside Sn. In our tests it moved some heavy elements' by next to nothing, and Bi's in Bi₂Se₃ by over half.", "The remaining notes are on the crystal's structure and ground state.", "r²SCAN puts grey tin, the reference for Sn, about 0.1 eV per atom too far below white tin, the metal (against the real difference in Mehl et al., arXiv:2010.07168). So a metal's formation energy can be about 0.1 eV too high for each Sn atom, as our fit to measured intermetallics also finds, with a wide scatter. That changes its energy above the hull only where elemental Sn is a competing phase."], "caution": "Some of these results are doubtful; see the notes after them.", "structure": {"cell": {"a": 7.071, "b": 11.53, "c": 6.941}, "sites": [["Sr", "4c", 0, 0.2351, 0.25], ["Ag", "4c", 0, 0.6348, 0.25], ["Sn", "4c", 0, 0.8673, 0.25], ["Sn", "8e", 0.2711, 0, 0]], "relaxed_in": "r²SCAN", "starting_structure": "a calculated one from the Alexandria database"}, "values": {"sites": {"Sr": {"Vzz_1e21_V_per_m2": 0.79, "asymmetry": 0.68, "Vzz_axis": "along b", "isotope": "87Sr", "quadrupole_coupling_size_MHz": 5.79, "highest_NQR_line_MHz": 0.928}, "Ag": {"Vzz_1e21_V_per_m2": -3.65, "asymmetry": 0.16}, "Sn1": {"Vzz_1e21_V_per_m2": -11.8, "asymmetry": 0.28}, "Sn2": {"Vzz_1e21_V_per_m2": -15.8, "asymmetry": 0.25}}}, "ground_state": {"method": "r²SCAN", "program": "dft", "energy_above_hull_meV_per_atom": 54, "magnetic_order": "none"}, "notes_on_the_results": {"notes": ["At Ag, Sn1 and Sn2, a coarser mesh of k-points may change the gradient by up to a quarter, or by 0.04 × 10²¹ V/m² where it is small.", "The remaining notes are on the crystal's structure and ground state.", "Another structure of this formula, one from OQMD in space group I4mm, lies 11 meV per atom below the crystal."]}, "run_times": {"this_property": ["r²SCAN single point with electric field gradients, 2 runs (10 atoms): 12 s (672 k-points) and 18 s (1,440 k-points) on 16 vCPUs (AMD EPYC)."]}}